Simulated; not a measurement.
{"property": "core-level binding energies and their shifts (XPS)", "surface": "α-cristobalite SiO₂(101) with 4.9 single silanols per nm²", "species": "What this step leaves on the surface.", "step": "Co-reactant's ligand exchange, on α-cristobalite SiO₂(101) with 4.9 single silanols per nm²: first Hf(OMe)₄ monomer binds at O–H and loses OMe as MeOH; and in this step H₂O replaces the grafted group's OMe with OH, releasing MeOH", "equation": "O–Hf(OMe)₃* + H₂O → O–Hf(OH)(OMe)₂* + MeOH", "notation": "A star marks what is bound to the surface. The atoms before a grafted atom count the surface's hydrogens that its ligands have taken, and it may be bonded to more. OMe is methoxo.", "molecules": ["Hf(OMe)₄, tetramethoxohafnium", "H₂O, water", "MeOH, methanol"], "structure_from": "r²SCAN+rVV10 in our DFT code relaxed it, after a search with a learned potential. In that functional the step's energy is +0.03 eV, where a negative one is downhill. That doesn't show that the step occurs, and the product may have lower forms.", "series": ["Core levels after a step on several surfaces: first Hf(OMe)₄ monomer binds at X–H and loses OMe as MeOH; and in this step H₂O replaces the grafted group's OMe with OH, releasing MeOH, changing the surface", "Core levels after a step on α-cristobalite SiO₂(101) with 4.9 single silanols per nm²: first M(OMe)₄ binds at O–H and loses OMe as MeOH; and in this step H₂O replaces the grafted group's OMe with OH, releasing MeOH, changing the central atom M", "Core levels after a step on α-cristobalite SiO₂(101) with 4.9 single silanols per nm²: first HfL₄ binds at O–H and loses L as HL; and in this step H₂O replaces the grafted group's L with OH, releasing HL, changing the ligand L", "Core levels after a step on α-cristobalite SiO₂(101) with 4.9 single silanols per nm²: first Hf(OMe)₄ monomer binds at O–H and loses OMe as MeOH; and in this step HY replaces the grafted group's OMe with Y, releasing MeOH, changing the molecule HY"], "slab": "The slab was cut from the bulk crystal, with two sheets of tetrahedra. Its lowest layers are held at the bulk's places, and their cut bonds are capped with H. Its top was annealed with the learned potential PET-MAD-S 1.6, and r²SCAN+rVV10 then chose among several forms. Here its cell has 67 O, 32 Si, 22 H, Hf and 2 C in all, on 1.63 nm², which makes 0.61 of the added species per nm².", "definition": "A binding energy is the energy that takes one electron out of that atom's core shell, with the other electrons relaxed and the nuclei held, as in the main line of an X-ray photoelectron spectrum (XPS). It counts from the clean face's vacuum level, with the substrate's own lines held where they are on the clean face, as spectra are aligned in practice. A measured spectrum counts from the sample's Fermi level, and so lies several eV lower, so it's the distances between the lines here, the substrate's included, that compare with one. A shift is this line less the other, so that a positive one is a higher binding energy. Its initial-state part is the change in the depth of the shell's Kohn–Sham level without a hole, and its final-state part is the rest, which is negative where the hole is better screened. Satellites, multiplets and vibrations are left out.", "method": "Plane-wave PAW DFT in VASP 6.6.1, in r²SCAN, HSE06 and PBEsol, all on that one structure, with a cutoff of 450 eV, real-space projectors, Gaussian smearing of 0.05 eV, the Γ point, and the Coulomb kernel cut off across the vacuum. The PAW files are O, Si_GW, H, Hf_sv_GW and C. Each energy is the difference of two self-consistent total energies, with and without the hole (ΔSCF). The hole is spherical and has no spin, and the rest of the core is frozen. The runs have no spin. The electron leaves the slab. Our own classical correction turns the thin slab, with a hole in every cell, into a thick solid with one hole. It treats the hole as a charge in a layered dielectric (after Komsa and Pasquarello, Phys. Rev. Lett. 110, 095505, 2013), whose permittivity is the slab's own answer to a field in r²SCAN. With a hole the bands' fillings are held, with few or no empty bands, so VASP's warnings of too few bands and of their order are expected. The energy is minimised until a step gains under 3 meV, or for at most 16 steps (twice, if those still gain over 30), in PBEsol from the ground state's orbitals, and then in each other functional from the last one's. That aims at the state which grows out of the ground state, though where the hole pulls an empty level down, electrons can drift into it. Charges are Bader's, from critic2, and count the hole's own. They're only a rough guide to a shift, since a hole makes its atom's basin swell, and the border between two atoms of one element moves easily. So a species' gain of Bader electrons overstates what the hole draws from the slab, most of all where its atom is bonded to the surface. A bond here is a distance within about 0.4 Å of the sum of two covalent radii.", "scale": "The calculation gives only differences, so each functional is made to match one measured line of each element, which no shift depends on: Hf 4f7/2 at 14.2 eV from the Fermi level in hafnium (as given by the X-Ray Data Booklet), with HSE06 made to match r²SCAN on HfCl4 gas instead; O 1s at 539.9 eV in H2O gas (as given by Ozaki et al., 2016); C 1s at 290.84 eV in CH4 gas (as given by Wang and Chong, 2025); Si 2p3/2 at 107.1 eV in SiH4 gas (our estimate from the 107.3 eV that Ozaki et al., 2016 give for Si 2p, which we take for the doublet's centre). ", "known_errors": "Our lab check was on OH, water and small molecules on oxides, half of them on TiO₂. r²SCAN missed 14 measured shifts between two lines of one element in one sample by 0.30 eV on average, or 11% of their mean size (HSE06 by 0.31 eV and PBEsol by 0.29 eV), and by 1.1 at most, and had the right sign in 14 of the 14 of 0.2 eV or more. It missed 4 distances between lines of unlike elements by 0.34 eV on average, or 0.16% (HSE06 by 0.26 eV and PBEsol by 0.53 eV), and by 0.5 at most. That met our own marks. It had no case like this one, with such a species on this sort of substrate, so these values' errors may be larger. A transition metal's own line in a compound is less sure: r²SCAN missed 6 measured shifts of Ti, Cr, Fe and Co between gases by 0.45 eV on average, or 18% (HSE06 by 0.30 eV). The scale of Hf is set in a metallic crystal, and carries over to other materials less well. On such scales r²SCAN's binding energies of gases were off from measurements by -0.1 to +0.1 eV for Sn, -1.2 to -0.3 eV for Ti, -1.1 to -0.3 eV for Cr, +0.3 to +0.4 eV for Fe and +0.2 to +0.9 eV for Co (at most 0.3%), and no other element was tested. A distance between such a line and another element's has that error too, and shifts between like compounds should be surer. On the molecules by which we chose the PAW files, r²SCAN's shifts differed on average from those of all-electron PySCF, whose whole core relaxes, by 0.04 eV for Hf (2%; 3 molecules; 0.25 eV in the final-state part alone), 0.03 eV for O (2%; 8 molecules; 0.05 eV in the final-state part alone), 0.05 eV for C (1%; 10 molecules; 0.03 eV in the final-state part alone) and 0.18 eV for Si (7%; 6 molecules; 0.11 eV in the final-state part alone). In tests on a few insulators and semiconductors, a line moved by 0.03 eV on average and 0.16 at most with the holes twice as far apart, at the same coverage (21 holes, in PBEsol); by 0.03 eV on average and 0.10 at most with a thicker slab (9 holes, in PBEsol); by 0.01 eV on average and 0.08 at most with a finer k-mesh (15 holes, in PBEsol); by 0.03 eV on average and 0.13 at most with a cutoff of 600 eV and exact projectors (9 holes, in r²SCAN). Between our thin slabs of one compound, the distance of the substrate's own lines from each other varies by up to about 0.4 eV (0.7 in SrTiO₃). No shift of a surface species from a free molecule was checked against measurements, and such a one also has the error of the face's vacuum level. The lines are for this coverage, and include the field of the species in the other cells. In three PBEsol tests outside metals, a quarter of the coverage moved a line by 0.14 to 0.37 eV, or 14 to 27% of the species' change to the vacuum level. A line also depends on its structure: bonds 0.02 Å shorter moved one molecule's Hf 4f by 0.22 eV.", "substrate": {"about": "Its own lines are of a hole on one atom near the clean slab's middle, which is only 4 Å under its outermost atoms, moved by their initial-state shifts to the mean of that element's atoms there.", "binding_energy_eV": {"Si 2p3/2": {"r²SCAN": 108.64, "HSE06": 108.69, "PBEsol": 108.4}, "O 1s": {"r²SCAN": 537.97, "HSE06": 537.95, "PBEsol": 537.94}}, "electronic_permittivity_in_the_slab's_middle_in_r²SCAN": 2.2, "change_of_the_vacuum_level_from_the_clean_face's_in_r²SCAN_eV": -0.57}, "lines": [{"line": "Hf 4f7/2", "atom": "Hf1", "which_is": "Hf in C2H7HfO3, bonded to 3 O, and to 2 O of the surface", "atoms_like_it_with_itself": 1, "bond_lengths_ang": {"O": [1.9, 1.97, 2.04], "surface O": [1.95, 2.35]}, "height_over_the_clean_face's_outermost_heavy_atom_ang": 1.2, "binding_energy_eV": {"r²SCAN": 22.4, "HSE06": 22.42, "PBEsol": 22.04}, "shifts": [{"from": "free Hf(OMe)4's Hf bonded to 4 O", "eV": {"r²SCAN": 0.87, "HSE06": 0.88, "PBEsol": 0.84}, "initial-state_part_in_r²SCAN_eV": 1.47, "final-state_part_in_r²SCAN_eV": -0.6}], "in_r²SCAN": {"bader_charge_without_and_with_the_hole_e": [2.6, 2.76], "species'_gain_of_bader_electrons_with_the_hole": 0.29, "correction_for_the_hole's_images_already_included_eV": 2.21}}, {"line": "O 1s", "atom": "O2", "which_is": "O in C2H7HfO3, bonded to C and Hf", "atoms_like_it_with_itself": 2, "bond_lengths_ang": {"C": [1.41], "Hf": [1.97]}, "hydrogen_bonds": ["accepted from O, 1.78 Å from the H"], "height_over_the_clean_face's_outermost_heavy_atom_ang": 1.3, "binding_energy_eV": {"r²SCAN": 537.18, "HSE06": 537.16, "PBEsol": 537.3}, "shifts": [{"from": "the substrate's own line", "eV": {"r²SCAN": -0.79, "HSE06": -0.79, "PBEsol": -0.64}, "initial-state_part_in_r²SCAN_eV": -0.33, "final-state_part_in_r²SCAN_eV": -0.46}, {"from": "free Hf(OMe)4's O bonded to C and Hf", "eV": {"r²SCAN": 0.29, "HSE06": 0.29, "PBEsol": 0.29}, "initial-state_part_in_r²SCAN_eV": 1.01, "final-state_part_in_r²SCAN_eV": -0.72}], "in_r²SCAN": {"bader_charge_without_and_with_the_hole_e": [-1.22, -0.7], "species'_gain_of_bader_electrons_with_the_hole": 0.15, "range_of_the_like_atoms'_initial-state_shifts_from_this_one_eV": [0.0, 0.06], "correction_for_the_hole's_images_already_included_eV": 2.2}}, {"line": "C 1s", "atom": "C3", "which_is": "C in C2H7HfO3, bonded to 3 H and O", "atoms_like_it_with_itself": 2, "bond_lengths_ang": {"H": [1.09, 1.09, 1.09], "O": [1.41]}, "height_over_the_clean_face's_outermost_heavy_atom_ang": 1.4, "binding_energy_eV": {"r²SCAN": 291.91, "HSE06": 291.94, "PBEsol": 291.83}, "shifts": [{"from": "free Hf(OMe)4's C bonded to 3 H and O", "eV": {"r²SCAN": -0.06, "HSE06": -0.07, "PBEsol": -0.1}, "initial-state_part_in_r²SCAN_eV": 0.66, "final-state_part_in_r²SCAN_eV": -0.72}], "in_r²SCAN": {"bader_charge_without_and_with_the_hole_e": [0.6, -0.53], "species'_gain_of_bader_electrons_with_the_hole": 0.09, "range_of_the_like_atoms'_initial-state_shifts_from_this_one_eV": [0.0, 0.16], "correction_for_the_hole's_images_already_included_eV": 2.21}}, {"line": "O 1s", "atom": "O4", "which_is": "O in C2H7HfO3, bonded to H and Hf", "atoms_like_it_with_itself": 1, "bond_lengths_ang": {"H": [0.96], "Hf": [2.04]}, "hydrogen_bonds": ["accepted from O, 1.79 Å from the H"], "height_over_the_clean_face's_outermost_heavy_atom_ang": 1.4, "binding_energy_eV": {"r²SCAN": 537.68, "HSE06": 537.67, "PBEsol": 537.72}, "shifts": [{"from": "the substrate's own line", "eV": {"r²SCAN": -0.29, "HSE06": -0.28, "PBEsol": -0.22}, "initial-state_part_in_r²SCAN_eV": -0.29, "final-state_part_in_r²SCAN_eV": 0.0}, {"from": "free H2O's O bonded to 2 H", "eV": {"r²SCAN": -2.22, "HSE06": -2.23, "PBEsol": -2.18}, "initial-state_part_in_r²SCAN_eV": 0.29, "final-state_part_in_r²SCAN_eV": -2.51}], "in_r²SCAN": {"bader_charge_without_and_with_the_hole_e": [-1.33, -0.78], "species'_gain_of_bader_electrons_with_the_hole": 0.15, "correction_for_the_hole's_images_already_included_eV": 2.21}}, {"line": "O 1s", "atom": "O5", "which_is": "surface O bonded to H and Si, and to Hf of the species", "atoms_like_it_with_itself": 1, "bond_lengths_ang": {"H": [0.97], "Si": [1.66], "species Hf": [2.35]}, "height_over_the_clean_face's_outermost_heavy_atom_ang": 0.0, "binding_energy_eV": {"r²SCAN": 539.58, "HSE06": 539.59, "PBEsol": 539.48}, "shifts": [{"from": "the substrate's own line", "eV": {"r²SCAN": 1.61, "HSE06": 1.64, "PBEsol": 1.54}, "initial-state_part_in_r²SCAN_eV": 1.33, "final-state_part_in_r²SCAN_eV": 0.28}], "in_r²SCAN": {"bader_charge_without_and_with_the_hole_e": [-1.44, null], "correction_for_the_hole's_images_already_included_eV": 2.08}}, {"line": "O 1s", "atom": "O6", "which_is": "surface O bonded to Si, and to Hf of the species", "atoms_like_it_with_itself": 1, "bond_lengths_ang": {"Si": [1.6], "species Hf": [1.95]}, "height_over_the_clean_face's_outermost_heavy_atom_ang": -0.3, "binding_energy_eV": {"r²SCAN": 537.0, "HSE06": 537.0, "PBEsol": 537.03}, "shifts": [{"from": "the substrate's own line", "eV": {"r²SCAN": -0.97, "HSE06": -0.95, "PBEsol": -0.91}, "initial-state_part_in_r²SCAN_eV": -0.44, "final-state_part_in_r²SCAN_eV": -0.53}], "in_r²SCAN": {"bader_charge_without_and_with_the_hole_e": [-1.46, -0.82], "correction_for_the_hole's_images_already_included_eV": 2.08}}], "agreement_of_the_functionals": {"shifts_whose_sign_they_agree_on": 7, "shifts_whose_sign_they_disagree_on": 0, "other_shifts_within_0.1_eV_of_zero_in_one_or_more": 1, "their_mean_span": "0.06 eV, or 7% of the shifts' mean size"}, "clean_face's_top_atoms'_binding_energies_in_r²SCAN_eV": ["O bonded to H and Si, 0.3 Å deep: 538.52", "O bonded to 2 Si, 1.3 Å deep: 538.13", "O bonded to 2 Si, 1.9 Å deep: 538.04", "O bonded to 2 Si, 2.9 Å deep: 537.98"], "structure": {"about": "In Å, with z along the outward normal. The atoms with lines are numbered, and the rest of the species and the slab's nearest atoms follow.", "cell_ang": [[12.857, 0.0, 0.0], [-2.052, 12.692, 0.0], [0.0, 0.0, 23.0]], "atoms": ["Hf1 0.00 0.00 0.00", "O2 0.29 1.95 0.14", "C3 1.29 2.94 0.22", "O4 1.12 -1.69 0.23", "O5 2.04 0.21 -1.15", "O6 -1.20 -0.21 -1.52", "H 2.29 2.48 0.33", "H 1.30 3.55 -0.68", "H 1.11 3.59 1.08", "C -2.09 -0.32 2.51", "O -1.13 -0.30 1.49", "H -1.85 -1.11 3.23", "H -3.08 -0.52 2.10", "H -2.11 0.64 3.04", "H 0.86 -2.29 0.93", "H 2.57 -0.56 -0.89", "Si -1.46 -0.82 -2.98", "Si 2.36 0.90 -2.63", "H -1.04 2.84 -0.62", "H 1.87 -2.82 -0.92", "O 1.02 1.71 -2.95", "O -0.94 0.27 -4.08", "O -0.61 -2.19 -3.12", "O 2.58 -0.28 -3.70", "O 3.63 1.88 -2.50", "O -3.00 -1.20 -3.28", "O -0.12 5.02 -2.48", "O 2.48 -3.41 -1.43", "O -1.73 3.38 -1.09", "O 2.39 5.15 -3.23", "Si -1.40 4.03 -2.53", "Si -0.18 1.69 -4.05", "Si 0.92 5.80 -3.45"]}, "run_times": ["the ground state of a slab in VASP, in PBEsol and then r²SCAN and then HSE06, with its answer to a field (124 atoms): 1,929 s on 16 vCPUs (AMD EPYC).", "a core hole of a slab in VASP, in PBEsol and then r²SCAN and then HSE06, 6 runs (124 atoms): 655 to 1,186 s each on 16 vCPUs (AMD EPYC, Intel Xeon)."]}